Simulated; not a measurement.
{"formula": "Cu2MnCl5", "space_group": "Cm", "property": "electric field gradients and quadrupole couplings", "method": {"name": "r²SCAN+U+rVV10 (U = 1.7 eV on Mn)", "program": "dft", "known_error": "In our tests on 74 crystals, none a known magnet or with a U, 83 quadrupole couplings lay typically 10% from the measured ones, but small ones can be far off, and in four salts with nearly degenerate d orbitals Fe's Mössbauer splittings were mostly 1.6 to 3 times too large."}, "notes": ["The gradients are for atoms at rest. Vzz is the tensor's principal value of largest size. A coupling is the size of eQVzz/h, for the isotope's tabulated quadrupole moment Q (Stone, IAEA, INDC(NDS)-0833, 2021). A site's number counts its element's sites in the structure's order.", "The gradients are those of the magnetic state, whose order, uneven filling of the orbitals or slight distortion can give a site a gradient or an asymmetry that the structure's symmetry forbids. Where it makes a site's atoms differ, the largest is given. An NQR line leaves out the hyperfine field of that order, which would split it.", "The remaining notes are on the crystal's structure and ground state.", "r²SCAN binds monovalent Cu in halides too weakly against divalent Cu and the metal, by 0.3 to 0.5 eV for each Cu atom in our tests against measurement. So it makes the real CuCl, CuBr and CuI unstable, and halides with less Cu too stable.", "r²SCAN+U+rVV10 can choose the wrong magnetic order, or give one to a crystal that really has none."], "caution": "Some of these results are doubtful; see the notes after them.", "structure": {"cell": {"a": 10.159, "b": 7.816, "c": 5.901, "beta": 128.69}, "sites": [["Cu", "4b", 0, 0.2256, 0], ["Mn", "2a", 0.2031, 0, 0.613], ["Cl", "2a", 0.1726, 0, 0.9808], ["Cl", "2a", 0.517, 0, 0.8745], ["Cl", "2a", 0.9139, 0, 0.1437], ["Cl", "4b", 0.2287, 0.2919, 0.5105]], "relaxed_in": "r²SCAN+U+rVV10 (U = 1.7 eV on Mn)", "starting_structure": "a calculated one from the Alexandria database"}, "values": {"sites": {"Cu": {"Vzz_1e21_V_per_m2": -7.21, "asymmetry": 0.39, "Vzz_axis": "at 78° to its shortest bond (to Cl)", "isotope": "63Cu", "quadrupole_coupling_size_MHz": 38.3, "highest_NQR_line_MHz": 19.7}, "Mn": {"Vzz_1e21_V_per_m2": -2.28, "asymmetry": 0.25, "isotope": "55Mn", "quadrupole_coupling_size_MHz": 18.2, "highest_NQR_line_MHz": 5.39}, "Cl1": {"Vzz_1e21_V_per_m2": -6.54, "asymmetry": 0.73, "isotope": "35Cl", "quadrupole_coupling_size_MHz": 12.9, "highest_NQR_line_MHz": 7.01}, "Cl2": {"Vzz_1e21_V_per_m2": 12.7, "asymmetry": 0.52, "isotope": "35Cl", "quadrupole_coupling_size_MHz": 25.1, "highest_NQR_line_MHz": 13.1}, "Cl3": {"Vzz_1e21_V_per_m2": 4.64, "asymmetry": 0.9, "isotope": "35Cl", "quadrupole_coupling_size_MHz": 9.18, "highest_NQR_line_MHz": 5.17}, "Cl4": {"Vzz_1e21_V_per_m2": 12.6, "asymmetry": 0.74, "isotope": "35Cl", "quadrupole_coupling_size_MHz": 24.9, "highest_NQR_line_MHz": 13.6}}}, "ground_state": {"method": "r²SCAN+U+rVV10", "program": "dft", "energy_above_hull_meV_per_atom": 104, "magnetic_order": "antiferromagnetic", "kind_of_order_is_decided_in_this_method": false}, "notes_on_the_results": {"notes": ["By Löwdin's projections, Cu's d orbitals hold 9.63 electrons, and dxy + dx²−y² − (dxz + dyz)/2 − dz² is −0.29, with z along the axis of Vzz. These counts move charge from anions to cations, so they compare only between sites with like neighbours, and to about 0.03 electron. A positive imbalance makes Vzz more positive, but uneven p orbitals, which aren't counted, often outweigh it.", "At Mn, Cl1, Cl2, Cl3 and Cl4, a coarser mesh of k-points may change the gradient by up to a quarter, or by 0.04 × 10²¹ V/m² where it is small.", "Where the asymmetry is near 1, Vzz's sign and axis say little.", "The remaining notes are on the crystal's structure and ground state.", "The crystal's relaxation moved far from the starting structure.", "The magnetic order is undecided, since the lowest states are too close to rank with confidence.", "The electrons with a U may settle in several states, and this is the lowest that a search found in this cell.", "The crystal comes out as a metal with its U, which suits insulators: a U favours moments, and an order of charges or orbitals that would open a gap can be missed."]}, "run_times": {"this_property": ["r²SCAN+U+rVV10 single point with electric field gradients, 2 runs (16 atoms, spin-polarised): 98 s (300 k-points) and 2.9 min (512 k-points) on 16 vCPUs (Intel Xeon).", "r²SCAN+U+rVV10 single point (16 atoms, 120 k-points, spin-polarised): 62 s on 16 vCPUs (Intel Xeon).", "Together these used 89 vCPU-minutes."]}}